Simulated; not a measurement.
{"formula": "C14H12F3NO4", "space_group": "P-1", "property": "orbital make-up of the electronic states", "method": {"name": "r²SCAN+rVV10, with Löwdin's projections of the states", "program": "our DFT code", "known_error": "In our tests on 61 crystals, our DFT code and VASP agreed within 0.05 eV on a centre and 1 point on a share nine times in ten, but another choice of orbitals often changes a share by 10 to 60% of itself, and typically moves a centre by 0.1 eV, or by 0.3 for an early metal's d and 0.7 for a metal's p."}, "notes": ["Our DFT code projects the states on free atoms' orbitals, made orthogonal by Löwdin's method, and our own script averages over energy, so counts and shares are approximate.", "A shell's centre is the mean energy of the middle 80% of its filled states, over all its element's atoms, and its marks are the means around their 10% and 90% points. Its count includes its share of the bonds, so a formally empty shell has one too.", "Energies are from the valence-band top, and states are counted down to −12 eV. A shell may have gaps between its marks, so its centre is a mean and needn't be a level. Weight in a distant band can pull a mark far out, and the centre too.", "The shares of the highest filled and the lowest empty state are means over any states that are degenerate with them. Those within 0.3 eV can differ, since a flatter band nearby can outweigh that state.", "The rest of the states lies in shells that aren't named, such as most elements' outer s, or in no orbital, as between the atoms.", "The remaining notes are on the crystal's structure and ground state.", "In a crystal of molecules, the gap in r²SCAN+rVV10 was typically 35 to 45% narrower than by G₀W₀ in our tests."], "caution": "Some of these results are doubtful; see the notes after them.", "values": {"filled_shells": {"C 2p": {"electrons_per_atom": 2.6, "centre_eV": -5.55, "lower_mark_eV": -10.1, "upper_mark_eV": -1.7}, "H 1s": {"electrons_per_atom": 0.7, "centre_eV": -5.56, "lower_mark_eV": -10.2, "upper_mark_eV": -2.9}, "O 2p": {"electrons_per_atom": 4.3, "centre_eV": -4.9, "lower_mark_eV": -9.0, "upper_mark_eV": -1.7}, "N 2p": {"electrons_per_atom": 3.6, "centre_eV": -4.15, "lower_mark_eV": -9.4, "upper_mark_eV": -1.6}, "F 2p": {"electrons_per_atom": 5.2, "centre_eV": -6.49, "lower_mark_eV": -10.2, "upper_mark_eV": -4.6}}, "shares_within_0.3_eV_of_the_valence_band_top_percent": {"C 2p": 65, "O 2p": 24, "N 2p": 8, "H 1s": 2, "the rest": 1}, "shares_within_0.3_eV_of_the_conduction_band_bottom_percent": {"C 2p": 69, "O 2p": 26, "F 2p": 1, "H 1s": 1, "the rest": 3}, "shares_of_the_highest_filled_state_percent": {"C 2p": 65, "O 2p": 24, "N 2p": 7, "H 1s": 2, "the rest": 1}, "shares_of_the_lowest_empty_state_percent": {"C 2p": 70, "O 2p": 25, "F 2p": 2, "H 1s": 1, "the rest": 3}}, "structure": {"cell": {"a": 7.677, "b": 8.838, "c": 9.947, "alpha": 91.05, "beta": 97.69, "gamma": 100.45}, "sites": [["C", "2i", 0.0374, 0.2876, 0.4848], ["C", "2i", 0.0964, 0.8326, 0.6966], ["C", "2i", 0.1278, 0.8765, 0.8451], ["C", "2i", 0.1506, 0.364, 0.7261], ["C", "2i", 0.1536, 0.3884, 0.5873], ["C", "2i", 0.1711, 0.9057, 0.592], ["C", "2i", 0.276, 0.5109, 0.5478], ["C", "2i", 0.2694, 0.4582, 0.822], ["C", "2i", 0.3102, 0.0367, 0.573], ["C", "2i", 0.3395, 0.7433, 0.1845], ["C", "2i", 0.3636, 0.2129, 0.1553], ["C", "2i", 0.3961, 0.6064, 0.6431], ["C", "2i", 0.3942, 0.5789, 0.7813], ["C", "2i", 0.4536, 0.7743, 0.3205], ["H", "2i", 0.0567, 0.2693, 0.758], ["H", "2i", 0.237, 0.6405, 0.1887], ["H", "2i", 0.2771, 0.5282, 0.4403], ["H", "2i", 0.2713, 0.4399, 0.9295], ["H", "2i", 0.2872, 0.1628, 0.0599], ["H", "2i", 0.2723, 0.8396, 0.158], ["H", "2i", 0.2761, 0.2546, 0.2195], ["H", "2i", 0.378, 0.8046, 0.3989], ["H", "2i", 0.4301, 0.1275, 0.2081], ["H", "2i", 0.418, 0.7231, 0.1046], ["H", "2i", 0.4913, 0.6997, 0.6104], ["H", "2i", 0.5164, 0.6773, 0.3528], ["O", "2i", 0.0836, 0.8279, 0.4752], ["O", "2i", 0.3342, 0.0834, 0.4614], ["O", "2i", 0.4039, 0.0954, 0.6904], ["O", "2i", 0.4922, 0.3384, 0.1183], ["N", "2i", 0.0343, 0.2884, 0.3526], ["F", "2i", 0.0511, 0.7626, 0.9168], ["F", "2i", 0.055, 0.0015, 0.8687], ["F", "2i", 0.301, 0.912, 0.8964]], "relaxed_in": "r²SCAN+rVV10", "starting_structure": "a measured one from the Crystallography Open Database"}, "ground_state": {"method": "r²SCAN+rVV10", "program": "our DFT code", "energy_above_hull_meV_per_atom": 291, "magnetic_order": "none"}, "notes_on_the_results": {"notes": ["What a shell has below the lowest energy that is counted, as in the 2s bands of N, O and F, is left out, so its count can be short. That limit may run through a band here, so the marks and centres of C 2p, H 1s and F 2p may depend on it.", "The remaining notes are on the crystal's structure and ground state.", "Its volume ends 6% smaller than in the measured structure from which it began. The calculation leaves out thermal and zero-point expansion."]}, "run_times": {"this_property": ["Our DFT code, r²SCAN+rVV10 single point with density of states (68 atoms, 36 k-points, 336-point k-mesh for the density of states): 2.2 min on 16 vCPUs (AMD EPYC)."]}}